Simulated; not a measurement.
{"formula": "Mg2InSn", "space_group": "P4/mmm", "property": "Bader charges", "method": {"name": "r²SCAN, with Bader's analysis of the density", "program": "our DFT code", "known_error": "In our tests on over 100 crystals, our DFT code's and VASP's mean charges of an element differed by 0.01 e in the median, and by about 0.3 e at most, in perchlorates, where our DFT code's match a calculation with all the electrons."}, "notes": ["A Bader charge is not an oxidation state: in a salt it's usually smaller, and in an alloy it also counts how the atoms share the space.", "Our own script averages the atoms' charges, and gives any maximum of the density on a bond between two like atoms of a non-metal or metalloid to those atoms.", "Electrons between the atoms, as in an electride, count as an atom's unless the density has a maximum there.", "The values leave out spin–orbit coupling."], "structure": {"cell": {"a": 4.621, "c": 4.321}, "sites": [["Mg", "2e", 0, 0.5, 0.5], ["In", "1a", 0, 0, 0], ["Sn", "1c", 0.5, 0.5, 0]], "relaxed_in": "r²SCAN", "starting_structure": "a calculated one from the Alexandria database"}, "values": {"mean_charges_e": {"Mg": 1.45, "In": -1.22, "Sn": -1.68}, "mean_basin_volumes_Å3": {"Mg": 8.0, "In": 35.8, "Sn": 40.4}}, "ground_state": {"method": "r²SCAN", "program": "our DFT code", "energy_above_hull_meV_per_atom": 82, "magnetic_order": "none"}, "run_times": {"this_property": ["Our DFT code, r²SCAN single point with Bader charges (4 atoms, 2,200 k-points): 14 s on 4 vCPUs (AMD EPYC)."]}}